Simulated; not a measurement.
{"formula": "Ti8Si2C3N3", "space_group": "P-3m1", "property": "relaxed structure and formation energy", "method": {"name": "r²SCAN", "program": "dft", "known_error": "On alloys and other crystals with few anions or none in our tests, it missed measured formation enthalpies by 0.05 eV per atom and volumes by 1.5% on average. Its competing phases and elements may have used any of our builds. Put on one zero, their energies agreed within 0.13 meV per atom in nine of ten, but about one magnetic run in fifty ended in another state."}, "notes": ["A learned potential took the relaxation's first steps, and DFT finished it. No distortion of lower symmetry was looked for, except any that an order of spins or orbitals brings, so the crystal may be unstable against one.", "The hull is built from a list of measured and predicted phases of these elements, in the same method. Most of those were relaxed by a learned potential and then loosely by DFT, which in a few left the potential's cell as it was.", "In our tests the cohesive energies of 22 transition metals missed by 0.4 eV per atom on average, and a compound carries its elements' errors in proportion.", "The states at the Fermi level are averaged over about 0.1 eV.", "A label such as Ti1 counts that element's sites, in the structure's order.", "Our list of phases has no other structure of this formula, so none was compared."], "structure": {"cell": {"a": 3.028, "c": 22.568}, "sites": [["Ti", "2c", 0, 0, 0.1624], ["Ti", "2c", 0, 0, 0.3415], ["Ti", "2d", "1/3", "2/3", 0.0542], ["Ti", "2d", "1/3", "2/3", 0.4449], ["Si", "2d", "1/3", "2/3", 0.2517], ["C", "1a", 0, 0, 0], ["C", "2d", "1/3", "2/3", 0.8873], ["N", "1b", 0, 0, 0.5], ["N", "2d", "1/3", "2/3", 0.6078]], "relaxed_in": "r²SCAN", "before_relaxation": {"source": "a calculated one from the Open Quantum Materials Database", "space_group": "P-3m1", "cell": {"a": 3.031, "c": 22.646}, "sites": [["Ti", "2c", 0, 0, 0.1619], ["Ti", "2c", 0, 0, 0.3409], ["Ti", "2d", "1/3", "2/3", 0.0541], ["Ti", "2d", "1/3", "2/3", 0.4446], ["Si", "2d", "1/3", "2/3", 0.251], ["C", "1a", 0, 0, 0], ["C", "2d", "1/3", "2/3", 0.8879], ["N", "1b", 0, 0, 0.5], ["N", "2d", "1/3", "2/3", 0.6086]]}}, "values": {"formation_energy_eV_per_atom": -1.284, "energy_above_hull_meV_per_atom": 45, "cohesive_energy_eV_per_atom": 6.53, "band_gap_eV": 0.0, "states_at_fermi_level_per_eV_per_atom": 0.31, "unenhanced_sommerfeld_coefficient_mJ_per_K2_per_mol_of_atoms": 0.72, "density_g_per_cm3": 4.79, "volume_Å3_per_atom": 11.2, "magnetic_order": "none", "dimensions_of_bonding": 3, "is_polar": false, "nearest_neighbours_Å": {"Ti–C": 2.08, "Ti–N": 2.09, "Ti–Si": 2.67}, "neighbours": {"Ti1": "3 C at 2.08 Å, 3 Si at 2.67 Å and 9 Ti (3 at 3.00 and 6 at 3.03 Å)", "Ti2": "3 N at 2.09 Å, 3 Si at 2.68 Å and 9 Ti (3 at 2.92 and 6 at 3.03 Å)", "Ti3": "6 C (3 at 2.13 and 3 at 2.19 Å) and 12 Ti (3 at 3.00, 3 at 3.01 and 6 at 3.03 Å) [TiC₆ octahedron]", "Ti4": "6 N (3 at 2.11 and 3 at 2.15 Å) and 12 Ti (3 at 2.92, 6 at 3.03 and 3 at 3.04 Å) [TiN₆ octahedron]", "Si": "6 Ti (3 at 2.67 and 3 at 2.68 Å)", "C1 and C2": "6 Ti at 2.08 to 2.19 Å", "N1": "6 Ti at 2.15 Å", "N2": "6 Ti (3 at 2.09 and 3 at 2.11 Å)"}, "shortest_distances_of_other_pairs_Å": {"Si–Si": 3.03}, "lowest_mixture_of_other_formulas": [{"formula": "Ti2CN", "space_group": "I4_1/amd", "share_of_atoms": 0.75, "formation_energy_eV_per_atom": -1.506, "structure_is_from": "our own calculations"}, {"formula": "TiSi", "space_group": "Pnma", "share_of_atoms": 0.25, "formation_energy_eV_per_atom": -0.796, "structure_is_from": "the Materials Project"}], "energy_above_that_mixture_meV_per_atom": 45}, "notes_on_the_results": {"notes": ["Through its 0 to 6 C and 0 to 6 N, each Ti shares edges with 3 to 12 Ti, and corners with 6 to 9 Ti (Ti–C/N–Ti 93 to 180°). That count leaves out Si.", "The formation energy is relative to ω-Ti (lower in r²SCAN than its usual form), diamond Si, graphite and N₂ molecules.", "No lower state came from starting with parallel spins."]}, "run_times": {"relaxation_and_ground_state": ["The learned potential PET-MAD, first guess at the structure, which DFT may not use (16 atoms): 14 s on 4 vCPUs (AMD EPYC).", "r²SCAN single point, 4 runs (16 atoms): from 12 s (225 k-points, light settings) to 21 s (225 k-points, spin-polarised, light settings) on 4 vCPUs (AMD EPYC), summing to 61 s.", "r²SCAN single point (16 atoms, 768 k-points): 12 s on 16 vCPUs (AMD EPYC).", "r²SCAN relaxation, 2 runs (16 atoms, 5 steps): 12 s (288 k-points) and 20 s (768 k-points) on 16 vCPUs (AMD EPYC).", "r²SCAN single point with band energies (16 atoms, 338 k-points, bands at 167 k-points): 18 s on 16 vCPUs (AMD EPYC).", "Together these used 22 vCPU-minutes."]}}